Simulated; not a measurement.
{"formula": "V3AsTe3", "space_group": "P6_3/m", "property": "phonon spectrum", "method": {"name": "harmonic phonons by finite displacements in r²SCAN", "program": "The DFT code for the forces and phonopy 4.13 for the interpolation, with our own scripts for the force constants and sums", "known_error": "In our tests of r²SCAN on magnetic insulators, mostly with a U, the highest optical frequency at Γ, without any longitudinal shift, was typically 1% from the measured one and at worst 35% (17 crystals), and the entropy, which lacks the spins' part, up to 22% too low (4)."}, "notes": ["The force constants are from frozen waves at 4 distinct wavevectors, on a superlattice that is at least 7 Å across.", "On a superlattice under 10 Å across the displacements may be off by 5% or more, since it has few of the long waves on which they rest.", "The sums over the modes are given whether or not the crystal survives to each temperature, and leave out anharmonicity, thermal expansion and the spins' part.", "An instability between the calculated wavevectors could be missed, as could a weak one to a uniform strain.", "The Debye temperature is that of a Debye spectrum with the same mean frequency, and can lie far from the usual one, which rests on the sound waves.", "The dispersion's lines are in the reciprocal axes of the conventional cell, and run from Γ up to the wave that doubles the primitive cell. A point with * is interpolated, which is least sure for the lowest branches, and can make a real mode imaginary. On a superlattice under 10 Å across, a low mode with * can be off by half or more, as one was in our test of HfVGe. Without the LO–TO splitting, its longitudinal modes may be too low at ζ = 0, and any interpolated point is less sure.", "The values leave out spin–orbit coupling.", "The remaining notes are on the crystal's structure and ground state.", "r²SCAN can choose the wrong magnetic order, or give one to a crystal that really has none."], "caution": "Some of these results are doubtful; see the notes after them.", "structure": {"cell": {"a": 10.205, "c": 3.775}, "sites": [["V", "6h", 0.5073, 0.1584, 0.25], ["As", "2c", "1/3", "2/3", 0.25], ["Te", "6h", 0.3436, 0.3097, 0.25]], "relaxed_in": "r²SCAN", "starting_structure": "a calculated one, made by putting other elements into a structure from the Materials Project or the Crystallography Open Database and relaxing it with the learned potential PET-OMat"}, "values": {"has_imaginary_modes": false, "highest_frequency_cm-1": 295, "optical_frequencies_at_gamma_cm-1": [64, 87, 87, 88, 88, 88, 88, 88, 102, 106, 106, 111, 111, 125, 135, 140, 156, 159, 159, 168, 168, 204, 219, 219, 219, 220, 220, 222, 222, 228, 228, 248, 248, 265, 265, 268, 271, 273, 284], "frequencies_at_zone_boundary_cm-1": {"M": [29, 42, 56, 60, 60, 74, 79, 83, 88, 95, 96, 98, 106, 109, 116, 118, 124, 128, 143, 150, 156, 162, 170, 171, 207, 210, 219, 219, 221, 221, 225, 227, 227, 228, 246, 251, 258, 264, 272, 272, 276, 281], "L": [64, 64, 68, 68, 83, 83, 89, 89, 103, 103, 114, 114, 124, 124, 127, 127, 135, 135, 139, 139, 142, 142, 194, 194, 208, 208, 208, 208, 221, 221, 240, 240, 240, 240, 245, 245, 253, 253, 254, 254, 292, 292], "A": [64, 64, 64, 64, 90, 90, 91, 91, 91, 91, 119, 119, 125, 125, 125, 125, 136, 136, 139, 139, 139, 139, 193, 193, 209, 209, 209, 209, 219, 219, 240, 240, 240, 240, 247, 247, 254, 254, 254, 254, 292, 292]}, "dispersion_cm-1": {"(ζ, 0, 0)": {"ζ = 0": [0, 0, 0, 64, 87, 87, 88, 88, 88, 89, 89, 102, 106, 106, 111, 111, 125, 135, 140, 157, 159, 159, 168, 168, 204, 219, 219, 219, 220, 220, 222, 222, 228, 228, 248, 248, 265, 265, 268, 271, 273, 284], "ζ = 1/4*": [20, 25, 34, 60, 74, 84, 85, 87, 88, 92, 95, 95, 104, 109, 114, 116, 125, 132, 138, 154, 158, 162, 168, 170, 205, 213, 219, 220, 221, 221, 225, 225, 227, 228, 247, 249, 261, 264, 272, 272, 273, 283], "ζ = 1/2": [29, 42, 56, 60, 60, 74, 79, 83, 88, 95, 96, 98, 106, 109, 116, 118, 124, 128, 143, 150, 156, 162, 170, 171, 207, 210, 219, 219, 221, 221, 225, 227, 227, 228, 246, 251, 258, 264, 272, 272, 276, 281]}, "(ζ, ζ, 0)": {"ζ = 0": [0, 0, 0, 64, 87, 87, 88, 88, 88, 89, 89, 102, 106, 106, 111, 111, 125, 135, 140, 157, 159, 159, 168, 168, 204, 219, 219, 219, 220, 220, 222, 222, 228, 228, 248, 248, 265, 265, 268, 271, 273, 284], "ζ = 1/3*": [48, 48, 52, 52, 52, 73, 80, 90, 90, 93, 93, 95, 103, 112, 120, 120, 122, 122, 147, 147, 157, 166, 166, 172, 208, 208, 216, 218, 223, 223, 226, 226, 228, 228, 244, 255, 255, 264, 272, 272, 278, 278], "ζ = 1/2": [29, 42, 56, 60, 60, 74, 79, 83, 88, 95, 96, 98, 106, 109, 116, 118, 124, 128, 143, 150, 156, 162, 170, 171, 207, 210, 219, 219, 221, 221, 225, 227, 227, 228, 246, 251, 258, 264, 272, 272, 276, 281]}, "(0, 0, ζ)": {"ζ = 0": [0, 0, 0, 64, 87, 87, 88, 88, 88, 89, 89, 102, 106, 106, 111, 111, 125, 135, 140, 157, 159, 159, 168, 168, 204, 219, 219, 219, 220, 220, 222, 222, 228, 228, 248, 248, 265, 265, 268, 271, 273, 284], "ζ = 1/4*": [58, 58, 71, 80, 80, 86, 92, 92, 98, 98, 103, 114, 114, 116, 120, 120, 127, 129, 142, 142, 146, 146, 175, 177, 206, 207, 207, 216, 216, 220, 235, 235, 239, 239, 250, 250, 250, 252, 260, 260, 287, 294], "ζ = 1/2": [64, 64, 64, 64, 90, 90, 91, 91, 91, 91, 119, 119, 125, 125, 125, 125, 136, 136, 139, 139, 139, 139, 193, 193, 209, 209, 209, 209, 219, 219, 240, 240, 240, 240, 247, 247, 254, 254, 254, 254, 292, 292]}}, "density_of_states": {"bin_width_cm-1": 20, "percent_of_modes": [0, 1, 3, 8, 12, 11, 11, 7, 3, 2, 11, 11, 13, 3, 4]}, "mean_frequency_cm-1": 166, "mean_frequency_by_element_cm-1": {"V": 213, "As": 174, "Te": 117}, "debye_temperature_of_the_mean_frequency_K": 319, "widest_gap_cm-1": 10, "branch_groups": [{"branches": 24, "range_cm-1": [0, 194], "kinetic_energy_percent": {"Te": 68, "As": 17, "V": 15}}, {"branches": 18, "range_cm-1": [204, 295], "kinetic_energy_percent": {"V": 80, "As": 11}}], "zero_point_energy_meV_per_atom": 30.9, "vibrational_free_energy_meV_per_atom": {"50 K": 30, "100 K": 26, "200 K": 7, "298 K": -23, "600 K": -159, "1000 K": -398}, "vibrational_entropy_J_per_K_mol_atoms": {"50 K": 3.6, "100 K": 11.6, "200 K": 24.9, "298 K": 34.0, "600 K": 50.8, "1000 K": 63.5}, "isochoric_heat_capacity_J_per_K_mol_atoms": {"50 K": 7.4, "100 K": 15.8, "200 K": 21.8, "298 K": 23.4, "600 K": 24.6, "1000 K": 24.8}, "isochoric_specific_heat_at_298_K_J_per_g_K": 0.269, "mean_on_site_force_constant_N_per_m": {"V": 147, "As": 154, "Te": 119}, "rms_displacement_along_one_axis_at_298_K_Å": {"V": 0.082, "As": 0.083, "Te": 0.083}, "rms_displacement_along_one_axis_at_0_K_Å": {"V": 0.043, "As": 0.04, "Te": 0.036}, "rms_displacement_by_axis_at_298_K_Å": {"V": {"c": 0.087, "perpendicular to c": 0.08}, "As": {"c": 0.063, "perpendicular to c": 0.092}, "Te": {"c": 0.081, "perpendicular to c": 0.085}}}, "ground_state": {"method": "r²SCAN", "program": "dft", "energy_above_hull_meV_per_atom": 38, "magnetic_order": "antiferromagnetic"}, "notes_on_the_results": {"notes": ["Those differ slightly, which adds to the error of any difference between the runs, and can by itself fail a check.", "No Born charges could be had, so the LO–TO splitting is left out near Γ, and the top of each band of modes may be too low. So may the highest frequency, and any gap between the bands may be too wide or not be real.", "The zone's boundary is listed only where a wave doubles the cell. The softest mode there has 65% of its kinetic energy on Te, 23% on V and 12% on As, and moves the atoms mostly perpendicular to c. Te moves furthest.", "The forces are those of its calculated antiferromagnetic order at 0 K.", "The remaining notes are on the crystal's structure and ground state.", "Without a U, the gap in r²SCAN of a compound with moments on an open d shell can be several times too narrow."]}, "run_times": {"this_property": ["r²SCAN single point, 40 runs (spin-polarised): from 28 s (14 atoms, 192 k-points) to 3.5 min (28 atoms, 96 k-points) on 16 vCPUs (AMD EPYC), summing to 91 min.", "PBEsol+U single point, 12 runs (14 atoms, spin-polarised): from 8 s (20 k-points, light settings) to 64 s (54 k-points) on 4 vCPUs, summing to 5.8 min.", "PBEsol+U single point (14 atoms, 325 k-points, spin-polarised): 20 s on 16 vCPUs (Intel Xeon).", "PBEsol+U search for the lowest filling of the orbitals, 2 runs (14 atoms, 16 k-points, spin-polarised, light settings): 10 to 11 s each on 4 vCPUs (Intel Xeon 6975P-C).", "PBEsol+U relaxation (14 atoms, 160 k-points, spin-polarised, 7 steps): 3.8 min on 4 vCPUs (Intel Xeon Platinum 8124M).", "PBEsol+U relaxation (14 atoms, 325 k-points, spin-polarised, 4 steps): 56 s on 16 vCPUs (Intel Xeon).", "PBEsol+U single point, 4 runs (14 atoms, 20 k-points, spin-polarised, light settings): 27 s to 2.3 min each on 4 vCPUs, summing to 4.7 min.", "PBEsol+U single point with band energies (14 atoms, 325 k-points, bands at 113 k-points, spin-polarised): 70 s on 16 vCPUs (Intel Xeon).", "phonopy, phonon spectrum and thermal properties from given force constants (14 atoms): 2 s on 4 vCPUs (AMD EPYC).", "phonopy, phonon density of states from given force constants (14 atoms): 2 s on 4 vCPUs (AMD EPYC).", "phonopy, phonon dispersion from given force constants (14 atoms): 1 s on 4 vCPUs (AMD EPYC).", "Together these used 26 vCPU-hours."]}}